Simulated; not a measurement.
{"formula": "Y2CoSe", "space_group": "Cmcm", "property": "Bader charges", "method": {"name": "r²SCAN, with Bader's analysis of the density", "program": "our DFT code", "known_error": "In our tests on over 100 crystals, our DFT code's and VASP's mean charges of an element differed by 0.01 e in the median, and by about 0.3 e at most, in perchlorates, where our DFT code's match a calculation with all the electrons."}, "notes": ["Sites are numbered by element in the order of the structure's list, and are given only where an element's atoms differ by 0.05 e or more.", "A Bader charge is not an oxidation state: in a salt it's usually smaller, and in an alloy it also counts how the atoms share the space.", "Our own script averages the atoms' charges, and gives any maximum of the density on a bond between two like atoms of a non-metal or metalloid to those atoms.", "Electrons between the atoms, as in an electride, count as an atom's unless the density has a maximum there.", "The remaining notes are on the crystal's structure and ground state.", "r²SCAN can give a metal moments that are too large, or that the real one lacks, and can choose the wrong order."], "structure": {"cell": {"a": 4.065, "b": 22.552, "c": 3.981}, "sites": [["Y", "4c", 0, 0.0648, 0.25], ["Y", "4c", 0, 0.321, 0.25], ["Co", "4c", 0, 0.4756, 0.25], ["Se", "4c", 0, 0.1929, 0.25]], "relaxed_in": "r²SCAN", "starting_structure": "a calculated one from the Alexandria database"}, "values": {"mean_charges_e": {"Y": 1.57, "Co": -1.5, "Se": -1.65}, "charges_of_unlike_sites_e": {"Y1": 1.54, "Y2": 1.61}, "mean_basin_volumes_Å3": {"Y": 17.4, "Co": 25.5, "Se": 31.0}}, "ground_state": {"method": "r²SCAN", "program": "our DFT code", "energy_above_hull_meV_per_atom": 28, "magnetic_order": "antiferromagnetic"}, "run_times": {"this_property": ["Our DFT code, r²SCAN single point with Bader charges (16 atoms, 240 k-points, spin-polarised): 1.7 min on 16 vCPUs (AMD EPYC)."]}}